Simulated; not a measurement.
{"formula": "Ba2NbO(PO4)2F", "space_group": "P2_1", "property": "refractive index and optical absorption", "method": {"name": "r²SCAN by independent particles, moved to HSE06's gap, without excitons, local fields, phonons or spin–orbit coupling", "program": "dft", "known_error": "In our tests on 54 crystals with direct gaps over 1.2 eV, it missed the refractive index measured below the gap by 3% on average, while Abbe numbers were about a quarter too high, and absorption near the edge was often only half the measured."}, "notes": ["The onsets share the error of HSE06's gap. In our tests on 35 oxides of early transition metals to which it gave over 4 eV, HSE06's gap was always wider than the measured one, mostly an edge of absorption, by 1.0 eV on average.", "The remaining notes are on the crystal's structure and ground state.", "In a wide-gap oxide of Ti, V, Nb, Ta, Mo or W, the gap in r²SCAN is typically 0 to 15% below the measured edge of absorption, by our tests."], "structure": {"cell": {"a": 7.099, "b": 7.197, "c": 9.028, "beta": 90.75}, "sites": [["Ba", "2a", 0.1694, 0, 0.0663], ["Ba", "2a", 0.1725, 0.2166, 0.5733], ["Nb", "2a", 0.4757, 0.3561, 0.2517], ["P", "2a", 0.3025, 0.7186, 0.4269], ["P", "2a", 0.3052, 0.5054, 0.9273], ["O", "2a", 0.1778, 0.5785, 0.5026], ["O", "2a", 0.1783, 0.642, 0.0049], ["O", "2a", 0.1885, 0.8758, 0.359], ["O", "2a", 0.1927, 0.3457, 0.8616], ["O", "2a", 0.2401, 0.2838, 0.2681], ["O", "2a", 0.4302, 0.6032, 0.8093], ["O", "2a", 0.4334, 0.6238, 0.3103], ["O", "2a", 0.4526, 0.8018, 0.5382], ["O", "2a", 0.4598, 0.4262, 0.0373], ["F", "2a", 0.2422, 0.9468, 0.7714]], "relaxed_in": "r²SCAN", "starting_structure": "a calculated one from the Materials Project"}, "values": {"refractive_index_at_long_wavelengths": 1.72, "electronic_permittivity": 2.96, "refractive_index_at_589_nm": 1.74, "refractive_index_at_589_nm_by_polarisation": {"at 4° from c": 1.73, "along b": 1.73, "nearly perpendicular to the bc plane": 1.77}, "birefringence_at_long_wavelengths": 0.041, "birefringence_at_589_nm": 0.042, "abbe_number": 43, "onset_of_direct_absorption_at_1_per_μm_eV": 4.87, "onset_above_band_gap_eV": 0.04, "onset_of_direct_absorption_at_10_per_μm_eV": 5.19, "direct_absorption_at_589_nm_per_μm": 0, "efficiency_of_an_ideal_solar_cell_0.5_μm_thick_by_direct_absorption_percent": 0.0}, "ground_state": {"method": "r²SCAN", "program": "dft", "energy_above_hull_meV_per_atom": 0, "magnetic_order": "none"}, "notes_on_the_results": {"notes": ["Every transition is moved up by 1.17 eV, which makes the least direct gap 4.83 eV, as in HSE06. That is also its band gap.", "The transition across r²SCAN's least direct gap, at Γ, is weak: its Kane energy 2|p|²/m is 0.18 eV, as a mean over polarisations. The first transition at that point whose mean Kane energy is 1 eV or more lies 2.86 eV higher.", "Some polarisation reaches 1 per μm at 4.83 eV, and at 5.07 eV all of them do, a spread of 0.23 eV. The first polarisation lies at 34° from a and the last at 41° from c, 82° apart.", "Up to 12 eV, the mean ε₂, smoothed, has 7 peaks, of which the lowest in energy and the most prominent are 1.3 at 5.3 eV, 2.3 at 6.6 eV, 1.9 at 7.8 eV and 3.3 at 10.1 eV."]}, "run_times": {"this_property": ["HSE06 single point with band energies (30 atoms, 12 k-points, bands at 7 k-points): 56 s on 16 vCPUs (AMD EPYC).", "r²SCAN single point with independent-particle optics (30 atoms, 36 k-points, 126 empty bands): 18 min on 4 vCPUs (AMD EPYC).", "r²SCAN single point with independent-particle optics (30 atoms, 36 k-points, 1 k-point for the optics, 84 empty bands): 25 s on 16 vCPUs (AMD EPYC).", "Together these used 93 vCPU-minutes."]}}